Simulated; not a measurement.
{"formula": "Zr2CuAs4", "space_group": "P-4m2", "property": "plasma frequency and Fermi velocity", "method": {"name": "r²SCAN", "program": "The DFT code and BoltzTraP2 26.3.1", "known_error": "In our tests on 28 metals, its plasma frequencies missed the measured ones by 13% in the median and were mostly too high, most of all in the magnets Fe and FeSn, at 1.7 and 2.6 times the measured."}, "notes": ["BoltzTraP2 interpolated the bands from 164 irreducible k-points. The sums over the Fermi surface are at 300 K, without spin–orbit coupling. The plasma frequency is Drude's, unscreened. All electrons are taken to have one mean free path λ, which isn't calculated. Correlations that make electrons heavier are left out."], "values": {"plasma_frequency_eV": 4.78, "rms_fermi_velocity_1e5_m_per_s": 9.08, "resistivity_times_mean_free_path_1e-16_ohm_m2": 21.0, "lowest_plasma_frequency_eV": 1.72, "highest_plasma_frequency_eV": 5.72, "resistivity_times_mean_free_path_along_best_axis_1e-16_ohm_m2": 14.9, "resistivity_times_mean_free_path_along_worst_axis_1e-16_ohm_m2": 112}, "structure": {"cell": {"a": 3.758, "c": 9.193}, "sites": [["Zr", "2g", 0, 0.5, 0.2673], ["Cu", "1a", 0, 0, 0], ["As", "1c", 0.5, 0.5, 0.5], ["As", "1d", 0, 0, 0.5], ["As", "2g", 0, 0.5, 0.8388]], "relaxed_in": "r²SCAN", "starting_structure": "a calculated one from the Alexandria database"}, "ground_state": {"method": "r²SCAN", "program": "dft", "energy_above_hull_meV_per_atom": 23, "magnetic_order": "none"}, "notes_on_the_results": {"notes": ["The plasma frequency is 5.72 eV in the ab plane and 1.72 along c, with a root mean square of 4.78. On their own k-mesh, these sums have 0.20 states per eV and atom at the Fermi level.", "The resistivity times λ is 14.9 × 10⁻¹⁶ Ω m² in the ab plane and 112 along c, with a harmonic mean of 21.0."]}, "run_times": {"this_property": ["r²SCAN single point with band energies, 2 runs (7 atoms, 384 k-points): 15 s (bands at 72 k-points) and 21 s (bands at 164 k-points) on 4 vCPUs (AMD EPYC).", "r²SCAN single point with band energies (7 atoms, 384 k-points, bands at 320 k-points): 16 s on 16 vCPUs (AMD EPYC).", "BoltzTraP2, band interpolation and Boltzmann transport, 2 runs (7 atoms, 4 bands): 6 s (72 irreducible k-points) and 6 s (164 irreducible k-points) on 4 vCPUs (AMD EPYC).", "Together these used 7.5 vCPU-minutes."]}}